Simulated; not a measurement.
{"formula": "Gd2YNiPt2Sn3", "space_group": "Amm2", "property": "electric field gradients and quadrupole couplings", "method": {"name": "r²SCAN", "program": "our DFT code", "known_error": "These runs use our DFT code's usual PAW data, as the ground state did."}, "notes": ["The gradients are for atoms at rest. Vzz is the tensor's principal value of largest size. A coupling is the size of eQVzz/h, for the isotope's tabulated quadrupole moment Q (Stone, IAEA, INDC(NDS)-0833, 2021). A site's number counts its element's sites in the structure's order.", "Spin–orbit coupling is left out, which can move the gradients at and beside Gd, Pt and Sn. In our tests it moved some heavy elements' by next to nothing, and Bi's in Bi₂Se₃ by over half.", "The gradient at Gd is less sure than the known error says: in our tests on three metals, Gd's was 0.4 to 1.6 times the measured one.", "We haven't compared a gradient at Pt with measurement, so the known error doesn't cover it.", "The gradients are those of the magnetic state, whose order, uneven filling of the orbitals or slight distortion can give a site a gradient or an asymmetry that the structure's symmetry forbids. Where it makes a site's atoms differ, the largest is given. An NQR line leaves out the hyperfine field of that order, which would split it.", "The remaining notes are on the crystal's structure and ground state.", "r²SCAN can choose the wrong magnetic order in a metal."], "caution": "The crystal's structure or ground state is in some doubt; see the notes after the results.", "structure": {"cell": {"a": 3.943, "b": 12.952, "c": 7.482}, "sites": [["Gd", "4d", 0, 0.2035, 0], ["Y", "2a", 0, 0, 0.3906], ["Ni", "2a", 0, 0, 0.7956], ["Pt", "4e", 0.5, 0.1658, 0.2967], ["Sn", "2b", 0.5, 0, 0.043], ["Sn", "4e", 0.5, 0.1229, 0.6728]], "relaxed_in": "r²SCAN", "starting_structure": "a calculated one from the Open Quantum Materials Database"}, "values": {"sites": {"Gd": {"Vzz_1e21_V_per_m2": 8.54, "asymmetry": 0.35, "isotope": "155Gd", "quadrupole_coupling_size_MHz": 262, "highest_NQR_line_MHz": 134}, "Y": {"Vzz_1e21_V_per_m2": 4.16, "asymmetry": 0.48}, "Ni": {"Vzz_1e21_V_per_m2": 2.7, "asymmetry": 0.01, "isotope": "61Ni", "quadrupole_coupling_size_MHz": 10.6, "highest_NQR_line_MHz": 5.28}, "Pt": {"Vzz_1e21_V_per_m2": 30.4, "asymmetry": 0.02, "Vzz_axis": "along a"}, "Sn1": {"Vzz_1e21_V_per_m2": 8.74, "asymmetry": 0.09}, "Sn2": {"Vzz_1e21_V_per_m2": 8.17, "asymmetry": 0.31}}}, "ground_state": {"method": "r²SCAN", "program": "our DFT code", "energy_above_hull_meV_per_atom": 1, "magnetic_order": "antiferromagnetic", "kind_of_order_is_decided_in_this_method": false}, "notes_on_the_results": {"notes": ["By Löwdin's projections in our DFT code, Pt's d orbitals hold 9.03 electrons, and dxy + dx²−y² − (dxz + dyz)/2 − dz² is 0.00, with z along the axis of Vzz. These counts move charge from anions to cations, so they compare only between sites with like neighbours, and to about 0.03 electron. A positive imbalance makes Vzz more positive, but uneven p orbitals, which aren't counted, often outweigh it.", "The gradient at Pt is what is left of large parts that cancel.", "The gradient at Ni is less sure than the known error says. In our repeats of gradients over 0.3 × 10²¹ V/m² that passed our other checks, our DFT code's and VASP's sizes differed by over a quarter at 17 of 48 sites of Ni, against 4% of the sites of most other elements.", "At Gd, Y, Ni, Sn1 and Sn2, a coarser mesh of k-points may change the gradient by up to a quarter, or by 0.04 × 10²¹ V/m² where it is small.", "The remaining notes are on the crystal's structure and ground state.", "The magnetic order is undecided, since the lowest states are too close to rank with confidence."]}, "run_times": {"this_property": ["Our DFT code, r²SCAN single point with electric field gradients (18 atoms, 576 k-points, spin-polarised): 5.5 min on 16 vCPUs (Intel Xeon).", "Our DFT code, r²SCAN single point with electric field gradients on a coarser k-mesh as a check (18 atoms, 245 k-points, spin-polarised): 2.0 min on 16 vCPUs (Intel Xeon).", "Our DFT code, r²SCAN single point (18 atoms, 256 k-points, spin-polarised): 68 s on 16 vCPUs (AMD EPYC).", "Together these used 2.3 vCPU-hours."]}}